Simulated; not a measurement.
{"formula": "YWN3", "space_group": "C2/c", "property": "electronic permittivity and Born charges", "method": {"name": "HSE06 perturbation theory, with the ions held, on the structure from r²SCAN", "program": "dft", "known_error": "In our tests of HSE06 on 19 crystals without moments, the electronic permittivity was typically 2% from the measured one, and at worst 35% too low."}, "notes": ["The indices and the reflectance, at normal incidence, hold well below the gap and above the vibrations, and the polarisability is by Clausius and Mossotti's relation. A single permittivity is a mean over directions, and the single index and the reflectance follow from the mean electronic permittivity. The principal indices are listed lowest first, and the birefringence is their spread.", "Tensors have x along a and y in the plane of a and b, and a Born tensor is that of the atom at its site's listed position, with a row for each direction of the field. An element's sites are numbered in the structure's order.", "The structure's stability wasn't tested in HSE06.", "The values leave out spin–orbit coupling.", "The remaining notes are on the crystal's structure and ground state.", "The gap in r²SCAN is typically 20 to 30% too narrow, by our tests."], "caution": "Some of these results are doubtful; see the notes after them.", "structure": {"cell": {"a": 10.995, "b": 9.486, "c": 6.237, "beta": 111.23}, "sites": [["Y", "4e", 0, 0.0893, 0.25], ["Y", "4e", 0, 0.7059, 0.25], ["W", "8f", 0.209, 0.4093, 0.2321], ["N", "8f", 0.1112, 0.1097, 0.6535], ["N", "8f", 0.1329, 0.2418, 0.154], ["N", "8f", 0.143, 0.501, 0.4436]], "relaxed_in": "r²SCAN", "starting_structure": "a calculated one from the Materials Project"}, "values": {"electronic_permittivity": 6.09, "refractive_index": 2.47, "principal_refractive_indices": [2.399, 2.443, 2.558], "birefringence": 0.159, "reflectance_below_the_gap": 0.179, "electronic_polarisability_Å3_per_formula_unit": 11.4, "electronic_permittivity_tensor": [[5.97, 0, 0.06], [0, 5.75, 0], [0.06, 0, 6.54]], "born_charges_e": [{"site": "Y1", "mean": 4.55, "tensor": [[4.83, 0, 0.18], [0, 4.63, 0], [0.1, 0, 4.21]]}, {"site": "Y2", "mean": 3.71, "tensor": [[4.02, 0, 0.83], [0, 3.65, 0], [0.59, 0, 3.45]]}, {"site": "W", "mean": 4.77, "tensor": [[4.56, 0.37, -0.25], [-0.41, 3.8, 0.4], [-0.21, 0.64, 5.96]]}, {"site": "N1", "mean": -3.1, "tensor": [[-4.55, 0.36, -1.06], [0.52, -2.2, 0.29], [-1.18, -0.02, -2.55]]}, {"site": "N2", "mean": -2.71, "tensor": [[-2.4, -1.89, -0.43], [-1.46, -3.58, -0.5], [-0.3, -0.48, -2.15]]}, {"site": "N3", "mean": -3.09, "tensor": [[-2.03, 1.1, 1.24], [0.96, -2.16, -1.61], [1.35, -2.15, -5.09]]}]}, "ground_state": {"method": "r²SCAN", "program": "dft", "energy_above_hull_meV_per_atom": 14, "magnetic_order": "none"}, "notes_on_the_results": {"notes": ["The field's k-mesh was a little too coarse. So HSE06's response is corrected by two thirds of the change that r²SCAN shows from that mesh to a converged one, since HSE06's electronic permittivity changed by about that share in our tests. Uncorrected, the mean electronic permittivity is 6.03.", "The remaining notes are on the crystal's structure and ground state.", "The crystal lies 14 meV per atom above another structure of this formula, one from our own calculations in space group Pnma."]}, "run_times": {"this_property": ["HSE06 single point (20 atoms, 18 k-points): 47 s on 16 vCPUs (AMD EPYC).", "HSE06 DFPT permittivity and Born charges with their ground state (20 atoms, 18 k-points): 14 min on 16 vCPUs (AMD EPYC).", "r²SCAN DFPT permittivity and Born charges with their ground state, 2 runs (20 atoms): 57 s (18 k-points) and 3.5 min (48 k-points, 192-point k-mesh for the field's response in a reduced basis) on 16 vCPUs (AMD EPYC).", "Together these used 5.1 vCPU-hours."]}}